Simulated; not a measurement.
{"formula": "V2OF7", "space_group": "Cm", "property": "effective masses", "method": {"name": "r²SCAN+U+rVV10 without spin–orbit coupling or phonons, as the bare bands' conductivity masses, averaged over each edge's carriers at 300 K", "program": "The DFT code and BoltzTraP2 26.3.1"}, "notes": ["A carrier's mass is the harmonic mean over directions.", "The distance to the next band is the least at one k-point, among the states within 0.1 eV of the edge.", "A density-of-states mass is that of one band with both spins which would hold as many carriers.", "The moments are held in their order, which a real crystal may have lost at 300 K. Another order, even of nearly the same energy, can halve or double a heavy mass.", "Values are capped at 50 mₑ. A heavier mass is only rough, and the interpolation's noise can make it far too light.", "These masses can depend strongly on the U, and with the same U two codes differed by a quarter in one of our tests. Real carriers in such a crystal may hop as small polarons, which are left out.", "Coordinates of k are in the reciprocal axes of the conventional cell.", "The remaining notes are on the crystal's structure and ground state.", "In our tests on five chlorides and bromides, the gap in r²SCAN with a U was up to 1.5 eV too narrow. We have tested no fluoride, whose gap may be several eV too narrow.", "r²SCAN+U+rVV10 can choose the wrong magnetic order, or give one to a crystal that really has none.", "A U can give moments to a compound with one d electron that really has none, as it does the metal SrVO₃, and VO₂, whose ions really pair."], "caution": "Some of these results are doubtful; see the notes after them.", "values": {"electron_mass_mₑ": 10, "electron_masses_by_direction_mₑ": {"along c": 3.7, "along b": 40, "normal to the bc plane": "over 50"}, "electron_density_of_states_mass_mₑ": 12, "effective_density_of_conduction_states_at_300_K_per_cm3": 1.1e+21, "conduction_bottom_at": "near k = (0, 0.6, 0)", "distance_to_the_next_conduction_band_of_its_spin_eV": 0.22, "distance_to_the_conduction_bottom_of_the_other_spin_eV": 0.19, "hole_mass_mₑ": 14, "hole_masses_by_direction_mₑ": {"along c": 4.8, "along b": "over 50", "normal to the bc plane": "over 50"}, "hole_density_of_states_mass_mₑ": 17, "effective_density_of_valence_states_at_300_K_per_cm3": 1.7e+21, "valence_top_at": "near k = (0, 0.38, 0.5)", "distance_to_the_next_valence_band_of_its_spin_eV": 1.94, "distance_to_the_valence_top_of_the_other_spin_eV": 2.04}, "structure": {"cell": {"a": 9.655, "b": 5.97, "c": 6.713, "beta": 133.16}, "sites": [["V", "2a", 0, 0, 0], ["V", "2a", 0.0295, 0, 0.5396], ["O", "2a", 0.2203, 0, 0.8459], ["F", "2a", 0.1388, 0, 0.3848], ["F", "2a", 0.7896, 0, 0.9306], ["F", "2a", 0.8692, 0, 0.6156], ["F", "4b", 0.0725, 0.269, 0.0251], ["F", "4b", 0.4554, 0.2282, 0.4212]], "relaxed_in": "r²SCAN+U+rVV10 (U = 1 eV on V)", "starting_structure": "a calculated one from the Alexandria database"}, "ground_state": {"method": "r²SCAN+U+rVV10", "program": "dft", "energy_above_hull_meV_per_atom": 74, "magnetic_order": "ferromagnetic", "kind_of_order_is_decided_in_this_method": false}, "notes_on_the_results": {"notes": ["Electrons, whose edge lies at a point near k = (0, 0.6, 0): 3.72 mₑ along c, 40.1 along b and 200 normal to the bc plane, with a harmonic mean of 10.0. Their density-of-states mass, that of one band with both spins which would hold as many carriers as all their valleys do, is 12.3 mₑ. At the edge's own wavevector, the next band of its spin lies 0.44 eV higher. Among the states within 0.1 eV of the edge, that vertical distance falls to about 0.22 eV. The other spin's edge lies about 0.19 eV higher.", "Holes, whose edge lies at a point near k = (0, 0.38, 0.5): 4.82 mₑ along c, 400 along b and 900 normal to the bc plane, with a harmonic mean of 14.2. Their density-of-states mass, that of one band with both spins which would hold as many carriers as all their valleys do, is 16.8 mₑ. At the edge's own wavevector, the next band of its spin lies 2.21 eV lower. Among the states within 0.1 eV of the edge, that vertical distance falls to about 1.94 eV. The other spin's edge lies about 2.04 eV lower.", "The gap of these bands, 1.63 eV, is well under HSE06's, 3.48, but HSE06 can overstate the gaps of such compounds, so either may be the nearer.", "The remaining notes are on the crystal's structure and ground state.", "Another structure of this formula, one from the Materials Project in space group Pc, lies 47 meV per atom below the crystal.", "The magnetic order is undecided, since the lowest states are too close to rank with confidence.", "The gap depends on the order: in r²SCAN+U+rVV10 and on the same k-points, another state, with opposed spins and no net moment, has a gap that is 0.11 eV wider."], "on_the_method": {"known_error": "We have no test on magnets or on bands as narrow as its electrons' and holes', whose masses depend strongly on the functional and the U, and whose real carriers often hop as small polarons."}}, "run_times": {"this_property": ["r²SCAN+U+rVV10 single point with band energies, 5 runs (10 atoms, 360 k-points, spin-polarised): from 13 s (bands at 1 k-point) to 28 s (bands at 320 k-points) on 16 vCPUs (AMD EPYC), summing to 1.9 min.", "BoltzTraP2, band interpolation and Boltzmann transport (10 atoms, 4 bands, 371 irreducible k-points): 5 s on 4 vCPUs (AMD EPYC).", "Together these used 31 vCPU-minutes."]}}